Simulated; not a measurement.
{"formula": "C10H8CoN6O4S2", "space_group": "P-1", "property": "Bader charges", "method": {"name": "r²SCAN+rVV10, with Bader's analysis of the density", "program": "our DFT code", "known_error": "In our tests on over 100 crystals, our DFT code's and VASP's mean charges of an element differed by 0.01 e in the median, and by about 0.3 e at most, in perchlorates, where our DFT code's match a calculation with all the electrons."}, "notes": ["Sites are numbered by element in the order of the structure's list, and are given only where an element's atoms differ by 0.05 e or more.", "A Bader charge is not an oxidation state: in a salt it's usually smaller, and in an alloy it also counts how the atoms share the space.", "Our own script averages the atoms' charges, and gives any maximum of the density on a bond between two like atoms of a non-metal or metalloid to those atoms.", "The remaining notes are on the crystal's structure and ground state.", "Without a U, the gap in r²SCAN+rVV10 of a compound with moments on an open d shell can be several times too narrow.", "r²SCAN+rVV10 can choose the wrong magnetic order, or give one to a crystal that really has none."], "structure": {"cell": {"a": 6.831, "b": 6.985, "c": 7.998, "alpha": 83.85, "beta": 65.76, "gamma": 75.52}, "sites": [["Co", "1a", 0, 0, 0], ["C", "2i", 0.1689, 0.2953, 0.6756], ["C", "2i", 0.1898, 0.9072, 0.5187], ["C", "2i", 0.1962, 1.0053, 0.3597], ["C", "2i", 0.3402, 0.5448, 0.9332], ["C", "2i", 0.4261, 0.3526, 0.9655], ["O", "2i", 0.0121, 0.181, 0.1867], ["O", "2i", 0.3375, 0.8769, 0.9367], ["N", "2i", 0.0064, 0.0957, 0.3411], ["N", "2i", 0.0874, 0.2102, 0.8132], ["N", "2i", 0.4145, 0.6924, 0.9681], ["H", "2i", 0.2159, 0.5877, 0.8771], ["H", "2i", 0.3361, 0.8318, 0.5414], ["H", "2i", 0.3479, 0.0172, 0.2449], ["H", "2i", 0.3681, 0.2308, 0.9436], ["S", "2i", 0.2848, 0.4081, 0.4873]], "relaxed_in": "r²SCAN+rVV10", "starting_structure": "a measured one from the Crystallography Open Database"}, "values": {"mean_charges_e": {"Co": 1.45, "C": 0.49, "O": -0.64, "N": -0.96, "H": 0.19, "S": 0.22}, "charges_of_unlike_sites_e": {"N1": -0.71, "N2": -1.46, "N3": -0.71}, "mean_basin_volumes_Å3": {"Co": 8.8, "C": 10.1, "O": 13.7, "N": 12.0, "H": 4.9, "S": 30.0}}, "ground_state": {"method": "r²SCAN+rVV10", "program": "our DFT code", "energy_above_hull_meV_per_atom": 480, "magnetic_order": "antiferromagnetic"}, "run_times": {"this_property": ["Our DFT code, r²SCAN+rVV10 single point with Bader charges (62 atoms, 72 k-points, spin-polarised): 5.1 min on 16 vCPUs (AMD EPYC)."]}}